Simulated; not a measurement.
{"formula": "YbNiIn4", "space_group": "Cmcm", "property": "optical response and colour of a metal", "method": {"name": "r²SCAN", "program": "dft", "known_error": "In our tests on 21 metals, its reflectance near 633 nm missed the measured one by 4 percentage points in the median, but by 19 to 28 in copper, TiN and AuAl₂, and in an earlier test by 38 in VN."}, "notes": ["The spectrum is that of independent particles, without local fields or spin–orbit coupling. The free electrons' damping isn't calculated, but taken as 0.1 eV. The transitions between bands are smeared by 0.1 eV, and their lifetimes, which would smooth peaks and dips, are left out.", "A reflectance is a flat surface's at normal incidence, and the colour is that of its mirror reflection in daylight. They and ε are means over polarisations. The film is free-standing and has that mean ε, and the sunlight is AM1.5G. The sphere is far smaller than the wavelength, and a value for a range is a mean over photon energy.", "Correlation, which makes the electrons of a narrow f band heavier, is left out, so the real plasma energies are probably lower. r²SCAN misplaces the f levels of Yb, so the transitions from or to them are unreliable.", "The lowest plasmon is taken as the first energy at which ε₁ rises through zero with an ε₂ under 2, or under 5 if that zero is sharp. The strongest peak of energy loss can lie far higher. Over 8 eV ε₁ often grazes zero, so the plasmon can be many eV wide, and another zero could have counted. Its energy hasn't been tested against measurement.", "The remaining notes are on the crystal's structure and ground state.", "r²SCAN binds trivalent Yb too weakly, by about 0.6 eV for each Yb atom beyond its usual error, and divalent YbCl₂ by 0.4, in our tests against measurement. It also puts Yb's filled 4f levels too high, which narrows the gap of a compound of divalent Yb or closes it."], "caution": "The crystal's structure or ground state is in some doubt; see the notes after the results.", "structure": {"cell": {"a": 4.386, "b": 16.55, "c": 7.24}, "sites": [["Yb", "4c", 0, 0.3759, 0.25], ["Ni", "4c", 0, 0.7263, 0.25], ["In", "4a", 0, 0, 0], ["In", "4c", 0, 0.5719, 0.25], ["In", "8f", 0, 0.1873, 0.0471]], "relaxed_in": "r²SCAN", "starting_structure": "a measured one from the Crystallography Open Database"}, "values": {"unscreened_plasma_energy_of_free_electrons_eV": 4.47, "least_unscreened_plasma_energy_over_polarisations_eV": 3.5, "polarisation_of_plasmon_and_onset": "along a", "lowest_plasmon_eV": 12.07, "interband_onset_eV": null, "reflectance_percent": {"450 nm": 62, "550 nm": 64, "633 nm": 65, "650 nm": 65}, "permittivity_at_633_nm": {"ε1": -9.0, "ε2": 26}, "interband_ε2": {"0.5 eV": 101, "0.75 eV": 53, "1 eV": 40, "1.25 eV": 38, "1.5 eV": 32, "2 eV": 25, "3 eV": 14, "5 eV": 5.5}, "plasmonic_quality_−ε1/ε2_at_633_nm": 0.34, "colour_CIELAB": {"L*": 84, "a*": 0, "b*": 2, "C*": 2}, "sunlight_absorbed_by_an_opaque_piece_percent": 33, "daylight_through_a_10_nm_film_percent": 18, "width_of_hyperbolic_range_eV": 0.0, "absorption_of_a_small_sphere_in_water_um2_per_um3": {"400 to 700 nm": 13, "700 to 1350 nm": 4.0}, "mean_interband_ε2_from_800_to_2500_nm": 48}, "ground_state": {"method": "r²SCAN", "program": "dft", "energy_above_hull_meV_per_atom": 4, "magnetic_order": "none"}, "notes_on_the_results": {"notes": ["The free electrons' plasma energy is 4.47 eV (5.3 along a, 3.5 along b and 4.4 along c). The plasmon is given for light polarised along a, where the crystal conducts best. With the transitions between bands, the lowest plasmon lies at 12.07 eV, where that polarisation's ε₁ rises through zero and ε₂, with the free electrons' part, is 0.33.", "For light polarised along a, the ε₂ of the transitions between bands is already over 1 at 0.3 eV, the lowest energy that is looked at, so no onset is given. A clear window, in which it stays under 1 just above the plasmon, is looked for only where the plasmon lies under 5 eV.", "At 633 nm, depending on the polarisation, it reflects 61% along a, 66% along b and 68% along c, a contrast of 7 points.", "The absorption of a small sphere of it in water has no strong, clear peak between 0.5 and 5 eV, but rises to 93 μm² per μm³ by 5 eV. The sphere's plasmon needs ε₁ near −3.5 and a small ε₂.", "From 0.98 eV to 1.26 eV, ε₁ is negative for one polarisation and positive for another, and that is the widest of several such stretches. But to count as hyperbolic it has to be larger in size than ε₂ in both, and no such range is 0.05 eV wide. Within that stretch it comes nearest at 1.12 eV, where ε is −20 + 34i along a, 3.5 + 44i along b and −8.4 + 42i along c.", "The remaining notes are on the crystal's structure and ground state.", "Spin–orbit coupling takes the ground state's density of states at the Fermi level from 0.46 to 0.82 per eV per atom. So large a change may come from a sharp peak, and is then unreliable."]}, "run_times": {"this_property": ["r²SCAN single point with independent-particle optics (12 atoms, 240 k-points, 95 empty bands): 54 min on 4 vCPUs (AMD EPYC)."]}}